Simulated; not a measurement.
{"formula": "Zr2CO", "space_group": "R-3m", "property": "optical response and colour of a metal", "method": {"name": "r²SCAN", "program": "our DFT code", "known_error": "In our tests on 21 metals, its reflectance near 633 nm missed the measured one by 4 percentage points in the median, but by 19 to 28 in copper, TiN and AuAl₂, and in an earlier test by 38 in VN."}, "notes": ["The spectrum is that of independent particles, without local fields or spin–orbit coupling. The free electrons' damping isn't calculated, but taken as 0.1 eV. The transitions between bands are smeared by 0.1 eV, and their lifetimes, which would smooth peaks and dips, are left out.", "A reflectance is a flat surface's at normal incidence, and the colour is that of its mirror reflection in daylight. They and ε are means over polarisations. The film is free-standing and has that mean ε, and the sunlight is AM1.5G. The sphere is far smaller than the wavelength, and a value for a range is a mean over photon energy.", "The lowest plasmon is taken as the first energy at which ε₁ rises through zero with an ε₂ under 2, or under 5 if that zero is sharp. The strongest peak of energy loss can lie far higher. Over 8 eV ε₁ often grazes zero, so the plasmon can be many eV wide, and another zero could have counted. Its energy hasn't been tested against measurement."], "caution": "The crystal's structure or ground state is in some doubt; see the notes after the results.", "structure": {"cell": {"a": 3.281, "c": 16.289}, "sites": [["Zr", "6c", 0, 0, 0.2568], ["C", "3a", 0, 0, 0], ["O", "3b", 0, 0, 0.5]], "relaxed_in": "r²SCAN", "starting_structure": "a guess, made by putting other elements into another crystal's structure, and relaxing or resizing it with learned potentials"}, "values": {"unscreened_plasma_energy_of_free_electrons_eV": 5.86, "least_unscreened_plasma_energy_over_polarisations_eV": 3.5, "polarisation_of_plasmon_and_onset": "across c", "lowest_plasmon_eV": 9.37, "interband_onset_eV": null, "reflectance_percent": {"450 nm": 43, "550 nm": 64, "633 nm": 71, "650 nm": 72}, "permittivity_at_633_nm": {"ε1": -3.4, "ε2": 11}, "interband_ε2": {"0.5 eV": 81, "0.75 eV": 21, "1 eV": 7.1, "1.25 eV": 3.7, "1.5 eV": 5.7, "2 eV": 10, "3 eV": 4.3, "5 eV": 5.5}, "plasmonic_quality_−ε1/ε2_at_633_nm": 0.32, "colour_CIELAB": {"L*": 84, "a*": -3, "b*": 19, "C*": 19}, "sunlight_absorbed_by_an_opaque_piece_percent": 33, "daylight_through_a_10_nm_film_percent": 40, "width_of_hyperbolic_range_eV": 0.6, "absorption_of_a_small_sphere_in_water_um2_per_um3": {"400 to 700 nm": 40, "700 to 1350 nm": 2.9}, "mean_interband_ε2_from_800_to_2500_nm": 18}, "ground_state": {"method": "r²SCAN", "program": "our DFT code", "energy_above_hull_meV_per_atom": 27, "magnetic_order": "none"}, "repeats": [{"of": "a metal's optical spectrum", "report": ["Where the record gives no value, any figure that this repeat has for it isn't a value either.", "Optical spectrum by independent particles, in VASP with r²SCAN, on the structure that r²SCAN relaxed in our DFT code, without local fields or spin–orbit coupling. It takes from our DFT code what the highest bands add to ε₁. The free electrons' damping isn't calculated, but taken as 0.1 eV. VASP smears the transitions by 0.19 eV, against 0.1 in our DFT code, so more of the lowest ones' absorption can show at 0.5 eV.", "The free electrons' plasma energy is 5.89 eV (6.8 across c and 3.6 along c). The plasmon is given for light polarised across c, where the crystal conducts best. That polarisation's ε₁ first rises through zero at 3.04 eV, but with an ε₂ of 2.9 that is too damped to count as a plasmon. With such a loss a zero counts only if its width is under a fifth of its energy, and this one's width is 1.05 eV. The lowest zero that is sharp, or has little loss, is the plasmon at 16.22 eV. By axis, the lowest plasmons are: none under 8 eV (a zero at 3.04 eV is too damped) across c and 0.99 eV along c.", "The transitions between bands give a mean ε₂ of 73 at 0.5 eV, 8.3 at 1 eV, 10 at 2 eV, 4.2 at 3 eV and 5.5 at 5 eV. Up to 8 eV, it has peaks of 10 at 2.1 eV and 9.0 at 6.7 eV. For light polarised across c, their ε₂ is already over 1 at 0.3 eV, the lowest energy that is looked at, so no onset is given. A clear window, in which it stays under 1 just above the plasmon, is looked for only where the plasmon lies under 5 eV.", "At 633 nm (1.96 eV) the mean ε is −3.2 + 10i, so that −ε₁/ε₂ is 0.31, and a flat surface reflects 71%, as a mean over polarisations. By axis, ε is −9.9 + 4.0i across c and 10 + 23i along c. By axis it reflects 81% across c and 52% along c, a contrast of 29 points.", "It reflects 44% at 450 nm, 64% at 550 nm and 72% at 650 nm. In daylight that is a lightness L* of 84, with a* = −2 (red is positive and green negative) and b* = 19 (yellow is positive and blue negative), for a chroma of 19.", "An opaque piece absorbs 33% of sunlight (AM1.5G), and a free film 10 nm thick, with its ε averaged over directions, would pass 40% of daylight.", "A sphere of it in water, far smaller than the wavelength, has a cross-section for absorption, in μm² for each μm³, of 40 from 400 to 700 nm and 3.0 from 700 to 1350 nm, as means over photon energy. Between 0.5 and 5 eV its most prominent peak is at 2.62 eV, where it is 66 and ε is −2.8 + 3.0i for the polarisation that absorbs most. The sphere's plasmon needs ε₁ near −3.5 and a small ε₂.", "From 800 to 2500 nm the transitions between bands give a mean ε₂ of 18. Within that range their ε₂ is 73 at 0.5 eV, 26 at 0.75 eV, 8.3 at 1 eV, 4.1 at 1.25 eV and 5.8 at 1.5 eV.", "From 1.08 eV to 1.67 eV it is hyperbolic: ε₁ is negative for one polarisation and positive for another, and in both larger in size than ε₂. The loss matters least at 1.29 eV, where ε is −33 + 6.5i across c and 13 + 3.6i along c. Its lower end is set by the positive ε₁, and just beyond it ε is 3.6 + 3.7i along c. Its upper end is set by the positive ε₁, and just beyond it ε is 18 + 19i along c.", "These values are from the mean of the spectra on several k-meshes, whose plasma energies are 5.9, 5.9 and 5.9 eV."]}], "notes_on_the_results": {"notes": ["The free electrons' plasma energy is 5.86 eV (6.7 across c and 3.5 along c). The plasmon is given for light polarised across c, where the crystal conducts best. That polarisation's ε₁ first rises through zero at 3.03 eV, but with an ε₂ of 3.0 that is too damped to count as a plasmon. With such a loss a zero counts only if its width is under a fifth of its energy, and this one's width is 1.41 eV. The lowest zero that is sharp, or has little loss, is the plasmon at 9.37 eV. By axis, the lowest plasmons are: none under 8 eV (a zero at 3.03 eV is too damped) across c and 0.99 eV along c.", "Up to 8 eV, the mean ε₂ of the transitions between bands has local peaks of 10 at 2.0 eV and 9.1 at 6.7 eV. For light polarised across c, the ε₂ of the transitions between bands is already over 1 at 0.3 eV, the lowest energy that is looked at, so no onset is given. A clear window, in which it stays under 1 just above the plasmon, is looked for only where the plasmon lies under 5 eV.", "At 633 nm, by axis, ε is −9.8 + 4.0i across c and 9.5 + 24i along c. Depending on the polarisation, it reflects 81% across c and 52% along c, a contrast of 28 points by the unrounded values.", "Between 0.5 and 5 eV, a small sphere of it in water absorbs with its most prominent peak at 2.61 eV, where its cross-section for each volume is 71 μm² per μm³ and ε is −3.0 + 2.9i for the polarisation that absorbs most. The sphere's plasmon needs ε₁ near −3.5 and a small ε₂.", "From 1.07 eV to 1.67 eV the crystal is hyperbolic: ε₁ is negative for one polarisation and positive for another, and in both larger in size than ε₂. The loss matters least at 1.32 eV, where ε is −31 + 6.0i across c and 14 + 2.6i along c. Its lower end is set by the positive ε₁, and just beyond it ε is 3.1 + 3.4i along c. Its upper end is set by the positive ε₁, and just beyond it ε is 19 + 20i along c.", "The remaining notes are on the crystal's structure and ground state.", "Learned potentials relaxed some other structures of this formula and put them higher, and DFT didn't calculate them, so one may still be lower."]}, "run_times": {"this_property": ["Our DFT code, r²SCAN single point with independent-particle optics (4 atoms, 1,323 k-points, 27 empty bands): 8.0 min on 4 vCPUs (AMD EPYC)."]}}